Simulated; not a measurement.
{"formula": "Cu2AgAu3", "space_group": "P4/mmm", "property": "orbital make-up of the electronic states", "method": {"name": "r²SCAN, with Löwdin's projections of the states", "program": "our DFT code", "known_error": "In our tests on 61 crystals, our DFT code and VASP agreed within 0.05 eV on a centre and 1 point on a share nine times in ten, but another choice of orbitals often changes a share by 10 to 60% of itself, and typically moves a centre by 0.1 eV, or by 0.3 for an early metal's d and 0.7 for a metal's p."}, "notes": ["Our DFT code projects the states on free atoms' orbitals, made orthogonal by Löwdin's method, and our own script averages over energy, so counts and shares are approximate.", "A shell's centre is the mean energy of the middle 80% of its filled states, over all its element's atoms, and its marks are the means around their 10% and 90% points. Its count includes its share of the bonds, so a formally empty shell has one too.", "Energies are from the Fermi level, and states are counted down to −12 eV. A shell may have gaps between its marks, so its centre is a mean and needn't be a level. Weight in a distant band can pull a mark far out, and the centre too.", "Densities of states are of both spins, and are converged to about 5%, except beside narrow peaks and in dips. Those at the Fermi level are averaged over about 0.1 eV, so beside a steep edge they take in its tail.", "These states are calculated without spin–orbit coupling, which would split Au 5d."], "caution": "Some of these results are doubtful; see the notes after them.", "values": {"filled_shells": {"Cu 3d": {"electrons_per_atom": 9.8, "centre_eV": -2.53, "lower_mark_eV": -4.6, "upper_mark_eV": -1.8}, "Ag 4d": {"electrons_per_atom": 9.9, "centre_eV": -4.66, "lower_mark_eV": -6.3, "upper_mark_eV": -3.1}, "Au 5d": {"electrons_per_atom": 9.8, "centre_eV": -4.71, "lower_mark_eV": -6.4, "upper_mark_eV": -2.4}}, "states_at_the_fermi_level_per_eV_per_atom": 0.27, "mean_states_per_eV_per_atom_in_ranges_from_the_fermi_level": {"−1.5 to 0 eV": 0.29, "−0.3 to 0 eV": 0.27, "0 to 0.3 eV": 0.27, "0 to 1.5 eV": 0.26}, "shares_at_the_fermi_level_percent": {"Au 5d": 16, "Cu 3d": 12, "Ag 4d": 2, "the rest": 70}, "states_at_the_fermi_level_per_eV_per_atom_of_its_element": {"Cu 3d": 0.094, "Ag 4d": 0.038, "Au 5d": 0.087}}, "structure": {"cell": {"a": 2.878, "c": 11.208}, "sites": [["Cu", "2g", 0, 0, 0.3432], ["Ag", "1a", 0, 0, 0], ["Au", "1d", 0.5, 0.5, 0.5], ["Au", "2h", 0.5, 0.5, 0.1876]], "relaxed_in": "r²SCAN", "starting_structure": "a calculated one from the Alexandria database"}, "ground_state": {"method": "r²SCAN", "program": "our DFT code", "energy_above_hull_meV_per_atom": 0, "magnetic_order": "none"}, "notes_on_the_results": {"notes": ["Within 1.5 eV of the Fermi level the density of states, per eV and atom and averaged over about 0.1 eV, is highest (0.42) at the lower end of that range. Within 1.5 eV of the Fermi level it is lowest (0.24) at the upper end of that range.", "The rest of the states lies in shells that aren't named, such as most elements' outer s, or in no orbital, as between the atoms. At the Fermi level it is so large that the named shells are a poor description. Most metals' empty p shells aren't projected on, so their neighbours' counts and shares take in part of that weight."]}, "run_times": {"this_property": ["Our DFT code, r²SCAN single point with density of states (6 atoms, 576 k-points, 3,174-point k-mesh for the density of states): 41 s on 4 vCPUs (AMD EPYC)."]}}